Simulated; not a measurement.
{"property": "capture of carriers at a defect's level", "host": "wurtzite GaN", "formula": "GaN", "space_group": "P6_3mc", "defect": "Tc on a site of Ga", "symbol": "Tc_Ga", "level": "(+2/+1)", "series": ["Capture at the levels of Tc_Ga in wurtzite GaN", "Capture at the (+2/+1) level of Tc_Ga in wurtzite GaN, alone and with a neighbouring defect", "Capture at the (+2/+1) level of defects on a site of Ga in wurtzite GaN", "Capture at the (+2/+1) level of Tc on a cation's site, in several hosts"], "method": "Every value is calculated by DFT, and not measured, in our plane-wave PAW DFT code. Each is under its method's name: the screened hybrid HSE06; DD-r²SCAN, which is r²SCAN with a share of 1/ε∞ = 0.184 of unscreened exact exchange; the middle-range hybrid HISS; or plain r²SCAN, whose gap is too narrow. The cell has 156 sites, on r²SCAN's lattice, with one mean-value k-point and smooth cutoffs centred on 480 eV (HSE06 and HISS) and 510 eV (DD-r²SCAN and r²SCAN). Each charge's start came from a search of many sites, shapes and spins in r²SCAN and HSE06. HSE06 relaxed those starts. To find two states that a downhill path joins, one charge's structure is then given the other charge and relaxed. Each method relaxed both states at those spins, and followed each along the line through the minima, with closed shells kept unpolarised. Lower electronic states were searched for at both minima's structures, and not at the other points. The points take a looser SCF tolerance than the default, which moved a test's energy by under 0.2 meV. Where the carrier leaves its orbital on the defect, the difference of the two curves is extended as a straight line. Levels have Kumagai and Oba's correction (Phys. Rev. B 89, 195205), and count from that method's own band edges. The ions beyond the cell are added, as a second vibration that a point charge displaces, to the relaxation energies, Huang–Rhys factors, light, barriers and cross-sections. Cross-sections follow Alkauskas, Yan and Van de Walle (Phys. Rev. B 90, 075202), on each method's anharmonic curves. All take HSE06's electron–phonon coupling with the bands within 26 meV of the edge, uncorrected for the cell's charge, and a point charge's Sommerfeld factor at HSE06's harmonic mean mass. That analysis is by our own code. There is no spin–orbit coupling, dispersion term, vibrational entropy or narrowing of the gap by vibrations.", "lab_check": {"result": "This kind missed most of the marks that were set before it was compared with measurements. Only its levels passed. The figures are HSE06's, mostly for Si, Ge and GaN, and no gate oxide or silicon nitride was checked.", "levels": "Passed in HSE06 and DD-r²SCAN, and missed in the other two. 55 of 57 were found, and missed by 0.13 eV on average (10% of the gap), and by up to 0.67. DD-r²SCAN's missed by 0.13, HISS's by 0.18 and r²SCAN's by 0.28. Differences within a host missed by 0.14 eV, which is 90% of their mean size, though those over 0.2 eV had the right sign in 93% of pairs. The only three in oxides (Ga₂O₃ and ZnO) were all about 0.4 eV too shallow (34 to 71% of their depth). HSE06's gaps of GaN and AlN are 8% too narrow, and the other hybrids' 5 to 16% too wide. Oxides' gaps may be further off.", "relaxation_energies": "Missed. 20 were too large by 0.17 eV on average (53% of the measured mean), as an offset and not a factor, and the other hybrids' were larger still. In GaN about 0.07 eV of that comes from how the measured ones are defined. Changes within a host were good to 28%, and those over 0.1 eV had the right sign in 96% of pairs. Ten phonon energies were 37% too low, largely as they leave out the ions beyond the cell.", "light": "Missed. All 16 energies were too low, by 0.45 eV on average (17%; DD-r²SCAN's missed by 12% and HISS's by 11%) and by up to 1.3 in ZnO, though changes over 0.2 eV within a host all had the right sign. Ten widths in GaN were within 11% on average, but their order was unreliable.", "cross_sections": "Missed badly. 30 of 44 got a value. The 16 that release under three times their relaxation energy were off by a median factor of 10, and by up to 10⁵. The other 14 were off by a median factor of about 6,000, and by up to 10¹⁰ or more, nearly all too low, as were all 7 at attractive centres.", "barriers": "Missed. The cross-sections' own had a value for only 11, which missed by 0.02 eV on average, or as much as their size. Of the 16 classical barriers on the curves, 8 were under 0.1 eV, and the rest were 0.12 to 2.3 eV. So a high barrier or a small cross-section here doesn't show that the real capture is slow."}, "known_error": "A random sample, of 69 levels of 25 defects, was repeated in HSE06 in a cell about twice as large, at one k-point. In gaps over 2 eV the levels moved by 0.3% of the gap on average, the relaxation energies by 1.5% of their mean and the barriers by 5% of theirs. In narrower gaps those were 1.3%, 7% and 27%, the last mostly in a few cases. Cross-sections typically moved under twofold, but at worst by over 10⁵ (in Ge). By the later, fuller set of those repeats, about one in nine distances between the minima, and one in seven Huang–Rhys factors, moved by 10% or more. Searching 26 crossings in all coordinates changed their barriers by about 20% of their mean, and lowered 5 by over 0.1 eV. In a small cell, VASP's HSE06 repeated 172 sums of the two relaxation energies to 0.3% of their mean in the wider gaps, and to 0.5% in the narrower. In one more it ended in another electronic state, and was 55% higher. A barrier that rests on an extended curve is rough. Searching 47 defects again, with three times the random moves, found a state that was over 0.1 eV lower at 5 of their 154 stable charges (3%), all in oxides.", "definitions": "Q is the mass-weighted distance along the straight line from the higher charge's minimum (x = 0) to the lower's (x = 1). A charge's relaxation energy is its energy at the other's structure above its own minimum. Its phonon energy is from the cell's curvature along Q about that minimum, and its Huang–Rhys factor counts the phonons in its relaxation. A barrier on the curves is the least classical energy at which the two states meet, with the carrier at its band's edge. Tunnelling or a crossing off the line can make a real activation energy far lower, and a repulsive centre's field adds to it. Marcus's is (released − λ)²/4λ, for the mean relaxation energy λ, where the two are within twofold. A capture is inverted if it releases more than the final charge's relaxation energy. Light's energies are vertical ones, between the level and that band's edge. They're given where they lie in the gap and both charges keep the carrier on the defect, and don't show that it glows. A width is at half height, for a Gaussian. It takes one vibration along the line for all those in the cell, and so is narrower than they would give wherever soft and stiff ones both take part. A cross-section is for direct capture by many phonons alone, into one final structure, and is the coefficient over √(3kT/m), with the density-of-states mass. It leaves out capture through excited or hydrogen-like states, other vibrations, Auger capture and light, so a real one can be far larger. The carrier is taken to be in its band, though many oxides trap holes by themselves. A host's atom between the sites, with an empty site beside it, has sometimes just swung aside by about 1 Å, with its bonds whole. A small v is a vacancy.", "band_gap_eV": {"HSE06": 3.21, "DD-r²SCAN": 3.69, "HISS": 4.06, "r²SCAN": 2.36}, "level_above_valence_band_eV": {"HSE06": 1.51, "DD-r²SCAN": 1.8, "HISS": 1.68, "r²SCAN": 1.19}, "distance_between_the_minima_u½Å": {"HSE06": 1.38, "DD-r²SCAN": 1.37, "HISS": 1.37, "r²SCAN": 1.37}, "longest_move_of_an_atom_Å": {"HSE06": 0.08, "DD-r²SCAN": 0.08, "HISS": 0.08, "r²SCAN": 0.08}, "part_of_each_relaxation_energy_from_ions_beyond_the_cell_eV": 0.14, "states": [{"charge": 2, "net_spin_μB": 2, "structure_in_HSE06": "One Tc lies on a 4-fold site of Ga, with 4 N at 1.90 to 1.92 Å.", "relaxation_energy_eV": {"HSE06": 0.54, "DD-r²SCAN": 0.54, "HISS": 0.6, "r²SCAN": 0.48}, "phonon_energy_meV": {"HSE06": 42, "DD-r²SCAN": 43, "HISS": 46, "r²SCAN": 39}, "Huang_Rhys_factor": {"HSE06": 11.0, "DD-r²SCAN": 11.0, "HISS": 12.0, "r²SCAN": 10.0}}, {"charge": 1, "net_spin_μB": 1, "structure_in_HSE06": "One Tc lies on a 4-fold site of Ga, with 4 N at 1.92 to 2.01 Å.", "relaxation_energy_eV": {"HSE06": 0.53, "DD-r²SCAN": 0.54, "HISS": 0.6, "r²SCAN": 0.47}, "phonon_energy_meV": {"HSE06": 41, "DD-r²SCAN": 42, "HISS": 45, "r²SCAN": 38}, "Huang_Rhys_factor": {"HSE06": 11.0, "DD-r²SCAN": 11.0, "HISS": 12.0, "r²SCAN": 10.0}}], "electron_capture": {"reaction": "Tc_Ga(+2) + e⁻ → Tc_Ga(+1)", "centre": "attractive", "energy_released_eV": {"HSE06": 1.71, "DD-r²SCAN": 1.89, "HISS": 2.38, "r²SCAN": 1.18}, "barrier_rests_on_an_extended_curve_in": "HSE06, HISS and r²SCAN", "Marcus's_barrier_eV": {"HSE06": 0.65, "DD-r²SCAN": 0.84, "HISS": 1.33, "r²SCAN": 0.26}, "emitted_light_eV": {"HSE06": 1.18, "DD-r²SCAN": 1.35, "HISS": 1.78, "r²SCAN": 0.71}, "its_width_at_0_K_eV": {"HSE06": 0.39, "DD-r²SCAN": 0.4, "HISS": 0.43, "r²SCAN": 0.37}, "absorbed_light_that_frees_the_carrier_eV": {"HSE06": 2.24, "DD-r²SCAN": 2.43, "HISS": 2.98, "r²SCAN": 1.66}, "doubts_on_the_cross_section": "In HSE06 the capture releases over three times its relaxation energy, where one vibration gives far too little, and other routes usually take over. With the coupling at Tc_Ga(+2) instead, HSE06 gives 1.6e-23 cm². An attractive centre often captures much faster through its hydrogen-like states.", "direct_multiphonon_cross_section_at_300_K_cm²": {"HSE06": 1.5e-19, "DD-r²SCAN": 6.9e-21, "HISS": 5.8e-24, "r²SCAN": 1.4e-16}, "its_range_among_the_hybrids_in_decades": 4.4, "in_HSE06": {"coupling_eV_per_u½Å": 0.028, "coupling_taken_at": "Tc_Ga(+1)", "Sommerfeld_factor_at_300_K": 15.0, "coefficient_at_300_K_cm³_per_s": 4e-12, "cross_section_cm²": {"150 K": 7.6e-20, "450 K": 5.3e-19}, "its_activation_energy_near_300_K_eV": 0.06}}, "hole_capture": {"reaction": "Tc_Ga(+1) + h⁺ → Tc_Ga(+2)", "centre": "repulsive", "energy_released_eV": {"HSE06": 1.51, "DD-r²SCAN": 1.8, "HISS": 1.68, "r²SCAN": 1.19}, "Marcus's_barrier_eV": {"HSE06": 0.45, "DD-r²SCAN": 0.74, "HISS": 0.49, "r²SCAN": 0.27}, "emitted_light_eV": {"HSE06": 0.97, "DD-r²SCAN": 1.26, "HISS": 1.08, "r²SCAN": 0.71}, "its_width_at_0_K_eV": {"HSE06": 0.4, "DD-r²SCAN": 0.4, "HISS": 0.43, "r²SCAN": 0.38}, "absorbed_light_that_frees_the_carrier_eV": {"HSE06": 2.03, "DD-r²SCAN": 2.34, "HISS": 2.27, "r²SCAN": 1.66}, "doubts_on_the_cross_section": "The coupling is that of one of several orbitals of nearly the same energy, so the carrier's own may differ.", "direct_multiphonon_cross_section_at_300_K_cm²": {"HSE06": 7.3e-23, "DD-r²SCAN": "under 1e-24", "HISS": 2.4e-23, "r²SCAN": 1.9e-21}, "in_HSE06": {"coupling_eV_per_u½Å": 0.0029, "coupling_taken_at": "Tc_Ga(+2)", "Sommerfeld_factor_at_300_K": 0.0056, "coefficient_at_300_K_cm³_per_s": 7.4e-16, "cross_section_cm²": {"150 K": 5e-24, "450 K": 5.2e-22}, "its_activation_energy_near_300_K_eV": 0.12}}, "agreement_between_methods": {"the_level_lies": {"in the gap's lower half": "HSE06, DD-r²SCAN and HISS", "in the gap's upper half": "r²SCAN"}, "the_lower_barrier_on_the_curves_is": {"the hole's": "HSE06, DD-r²SCAN and HISS", "neither, within 0.05 eV or both too high": "r²SCAN"}, "the_electron's_capture_is": {"inverted": "HSE06, DD-r²SCAN, HISS and r²SCAN"}, "the_hole's_capture_is": {"inverted": "HSE06, DD-r²SCAN, HISS and r²SCAN"}, "range_of_λ_among_the_hybrids_as_percent_of_its_mean": 12}, "atoms_in_HSE06": {"orbital_that_takes_the_carrier": "By Löwdin's projections at x = 0.5 and one k-point, which can make like atoms differ, it has 69% on Tc1 (mostly d), and 1% on the half of the atoms that is furthest from the defect.", "bonds_and_near_distances_that_change_most_Å_from_+2_to_+1": ["N4–Tc1 1.921 → 2.015", "N2–Tc1 1.899 → 1.971", "Ga1–N2 2.039 → 1.977", "N4–Ga4 2.028 → 1.970", "N4–Ga3 2.027 → 1.975", "N2–Ga2 2.027 → 1.976"], "columns": "atom | place at x = 0, in Å from the defect's middle | move to x = 1, in Å | moments at x = 0 and 1, in μB | Bader charges likewise", "nearest_atoms": ["Tc1 | 0.00 0.00 0.00 | 0.02 -0.05 -0.06 | 1.40 0.76 | 1.84 1.60", "N1 | 1.57 -0.90 -0.58 | 0.07 -0.03 0.00 | 0.07 0.04 | -1.48 -1.53", "N2 | 0.00 1.81 -0.58 | -0.01 0.04 -0.02 | 0.07 0.02 | -1.49 -1.54", "N3 | -1.57 -0.90 -0.58 | -0.06 -0.01 -0.02 | 0.07 0.03 | -1.49 -1.53", "N4 | 0.00 0.00 1.92 | 0.00 0.00 0.03 | 0.09 0.03 | -1.49 -1.55", "Ga1 | 0.00 1.86 -2.62 | 0.00 0.01 0.04 | 0.02 0.00 | 1.69 1.68", "Ga2 | -1.65 2.80 0.07 | 0.03 -0.01 0.00 | 0.02 0.01 | 1.69 1.69", "Ga3 | -1.64 -0.94 2.65 | 0.04 0.02 -0.01 | 0.02 0.01 | 1.69 1.69", "Ga4 | 0.00 1.89 2.65 | 0.00 -0.04 -0.02 | 0.02 0.00 | 1.69 1.69"]}, "curves_in_HSE06": {"columns": "x | Q in u½Å | the cell's energy in eV above its own minimum, of Tc_Ga(+2) | of Tc_Ga(+1). Brackets mark a point that the curve leaves out, as one charge's electrons are changing their state there or before it, and a dash one that wasn't obtained.", "points": ["-2.44 | -3.38 | 2.612 | –", "-1.81 | -2.51 | 1.409 | –", "-1.20 | -1.66 | 0.607 | –", "-0.59 | -0.82 | 0.144 | (0.933)", "0.00 | 0.00 | 0.000 | 0.382", "0.25 | 0.35 | 0.025 | 0.215", "0.50 | 0.69 | 0.100 | 0.096", "0.75 | 1.04 | 0.223 | 0.024", "1.00 | 1.38 | 0.394 | 0.000", "1.60 | 2.22 | 0.997 | 0.141", "2.24 | 3.10 | 1.915 | 0.601", "2.89 | 4.01 | 3.130 | 1.400", "3.58 | 4.96 | 4.689 | 2.600"]}, "host_crystal": {"primitive_cell_Å": ["3.1839 0.0000 0.0000", "-1.5920 2.7574 0.0000", "0.0000 0.0000 5.1846"], "supercell_matrix": [[3, -1, 1], [-2, -3, 2], [1, -2, -2]], "nearest_image_Å": 12.6, "means_over_directions_in_r²SCAN": {"optical_permittivity": 5.43, "static_permittivity": 9.95, "mean_longitudinal_optical_phonon_meV": 91}, "masses_of_one_band_and_valley_in_HSE06": {"electron": {"density_of_states": 0.2, "harmonic_mean": 0.2}, "hole": {"density_of_states": 1.4, "harmonic_mean": 0.51}}}, "run_times": ["HSE06 relaxation and search for lower electronic states in our DFT code, 3 runs (156 atoms): 26 to 55 s each on one H200.", "HSE06 in our DFT code: both charges' relaxations, the points of both curves, and the searches for lower electronic states (156 atoms): 260 s on one H200.", "HSE06 relaxation of the perfect supercell, and band edges in the primitive cell, in our DFT code (156 atoms): 19 s on one H200.", "HSE06 electron–phonon couplings with the band edges in our DFT code (156 atoms): 161 s on one H200.", "DD-r²SCAN in our DFT code: both charges' relaxations, the points of both curves, and the searches for lower electronic states (156 atoms): 377 s on one H200.", "DD-r²SCAN relaxation of the perfect supercell, and band edges in the primitive cell, in our DFT code (156 atoms): 17 s on one H200.", "HISS in our DFT code: both charges' relaxations, the points of both curves, and the searches for lower electronic states (156 atoms): 376 s on one H200.", "HISS relaxation of the perfect supercell, and band edges in the primitive cell, in our DFT code (156 atoms): 28 s on one H200.", "r²SCAN in our DFT code: both charges' relaxations, the points of both curves, and the searches for lower electronic states (156 atoms): 1,078 s on 32 vCPUs (AMD EPYC).", "r²SCAN relaxation of the perfect supercell, and band edges in the primitive cell, in our DFT code (156 atoms): 12 s on one H200."]}